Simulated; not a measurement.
{"formula": "C8H16Cl2O2Pt", "space_group": "C2/c", "property": "relaxed structure and formation energy", "method": {"name": "r²SCAN+rVV10", "program": "dft", "known_error": "On molecular and organic crystals with hydrogen in our tests, none with a Hubbard U, it put 14 formation energies 0.1 eV per atom below their measured enthalpies, and made volumes 5% too small, on average. Its competing phases and elements may have used any of our builds. Put on one zero, their energies agreed within 0.13 meV per atom in nine of ten, but about one magnetic run in fifty ended in another state."}, "notes": ["The values with spin–orbit coupling rest on a further run, with no atom moved. All the others leave it out.", "The hull is built from a list of measured and predicted phases of these elements, in the same method. Most of those were relaxed by a learned potential and then loosely by DFT, which in a few left the potential's cell as it was.", "In our tests the cohesive energies of 22 transition metals missed by 0.4 eV per atom on average, and a compound carries its elements' errors in proportion.", "The formation energy leaves out zero-point energy, which matters with so much hydrogen.", "The cohesive energy is relative to free atoms, and not to free molecules.", "An organic compound can lie far above the hull and still keep, since its bonds change only over high barriers.", "The groups are judged by their atoms' distances, and leave out bonds to metals.", "A label such as H1 counts that element's sites, in the structure's order.", "The formation energy is relative to fcc Pt, H₂ molecules, graphite, O₂ molecules and Cl₂ molecules.", "Our list of phases has no other structure of this formula, so none was compared.", "In a crystal of molecules, the gap in r²SCAN+rVV10 was typically 35 to 45% narrower than by G₀W₀ in our tests.", "With spin–orbit coupling a gap in r²SCAN+rVV10 is usually too narrow, so it needn't be nearer the real one than the gap without."], "structure": {"cell": {"a": 15.798, "b": 7.107, "c": 10.458, "beta": 99.59}, "sites": [["Pt", "4e", 0, 0.0254, 0.25], ["H", "8f", 0.0297, 0.4384, 0.4062], ["H", "8f", 0.0287, 0.236, 0.5007], ["H", "8f", 0.1324, 0.4571, 0.6192], ["H", "8f", 0.1278, 0.1608, 0.1019], ["H", "8f", 0.1861, 0.4871, 0.4845], ["H", "8f", 0.1922, 0.2704, 0.5689], ["H", "8f", 0.1928, 0.0008, 0.2087], ["H", "8f", 0.2374, 0.22, 0.1659], ["C", "8f", 0.0696, 0.3184, 0.4469], ["C", "8f", 0.0828, 0.2079, 0.3313], ["C", "8f", 0.1502, 0.3881, 0.5344], ["C", "8f", 0.1798, 0.1478, 0.1838], ["O", "8f", 0.156, 0.2411, 0.2968], ["Cl", "8f", 0.0975, 0.2132, 0.8432]], "relaxed_in": "r²SCAN+rVV10", "before_relaxation": {"source": "a measured one from the Crystallography Open Database", "space_group": "C2/c", "cell": {"a": 15.81, "b": 7.331, "c": 10.694, "beta": 98.64}, "sites": [["Pt", "4e", 0, 0.0186, 0.25], ["H", "8f", 0.0298, 0.41, 0.413], ["H", "8f", 0.0349, 0.2283, 0.4928], ["H", "8f", 0.1276, 0.4277, 0.603], ["H", "8f", 0.1368, 0.1702, 0.11], ["H", "8f", 0.1709, 0.4738, 0.4825], ["H", "8f", 0.1852, 0.2802, 0.5479], ["H", "8f", 0.1856, 0.0185, 0.1986], ["H", "8f", 0.2341, 0.1985, 0.1683], ["C", "8f", 0.0667, 0.3062, 0.4416], ["C", "8f", 0.0814, 0.1993, 0.3268], ["C", "8f", 0.1446, 0.3784, 0.5263], ["C", "8f", 0.1797, 0.1487, 0.1834], ["O", "8f", 0.1534, 0.2375, 0.2941], ["Cl", "8f", 0.0967, 0.2086, 0.8423]]}}, "values": {"formation_energy_eV_per_atom": -0.284, "energy_above_hull_meV_per_atom": 161, "cohesive_energy_eV_per_atom": 4.2, "band_gap_eV": 3.24, "gap_is_direct": false, "least_direct_gap_eV": 3.27, "density_g_per_cm3": 2.35, "volume_Å3_per_atom": 9.98, "magnetic_order": "none", "formation_energy_with_spin_orbit_eV_per_atom": -0.282, "band_gap_with_spin_orbit_eV": 3.02, "least_direct_gap_with_spin_orbit_eV": 3.05, "covalent_groups_of_non_metals_per_formula_unit": {"C4H8O": 2}, "dimensions_of_bonding": 0, "is_polar": false, "nearest_neighbours_Å": {"H–C": 1.09, "C–O": 1.29, "Pt–C": 1.94, "Pt–Cl": 2.39}, "neighbours": {"Pt": "2 C at 1.94 Å (96° apart) and 2 Cl at 2.39 Å [PtC₂Cl₂ square, angles 87 to 96°]", "H1, H2, H3, H4, H5, H6, H7 and H8": "1 C at 1.09 to 1.10 Å", "C1": "2 H at 1.09 and 1.10 Å (105° apart) and 2 C at 1.49 and 1.52 Å (C–C–C 116°)", "C2": "1 O at 1.29 Å, 1 C at 1.49 Å (O–C–C 113°) and 1 Pt at 1.94 Å", "C3": "3 H at 1.09 Å and 1 C at 1.52 Å", "C4": "3 H at 1.09 Å and 1 O at 1.46 Å", "O": "2 C at 1.29 and 1.46 Å (121° apart)", "Cl": "1 Pt at 2.39 Å"}, "lowest_mixture_of_other_formulas": [{"formula": "CH4", "space_group": "I-43m", "share_of_atoms": 0.431, "formation_energy_eV_per_atom": -0.258, "structure_is_from": "the Materials Project"}, {"formula": "(H3O)Cl", "space_group": "R3m", "share_of_atoms": 0.345, "formation_energy_eV_per_atom": -0.969, "structure_is_from": "the Materials Project"}, {"formula": "C", "share_of_atoms": 0.19}, {"formula": "Pt", "share_of_atoms": 0.035}], "energy_above_that_mixture_meV_per_atom": 161}, "measured": ["Measured at 223 K: a = 15.810 Å, b = 7.331 Å, c = 10.694 Å and β = 98.64° (Werner et al., Organometallics, 2006; COD 4074517). The relaxed volume is 5.5% smaller. In the measured cell, the relaxed fractional coordinates put every atom but H within 0.14 Å of its measured place, and every H within 0.28 Å. A measured place of H is often rough, above all where it was found with X-rays, which hardly see H and put it too near the atom that it is bonded to."], "notes_on_the_results": {"notes": ["DFT reaches this structure both by itself and after a learned potential has taken the relaxation's first steps. No distortion of lower symmetry was looked for, except any that an order of spins or orbitals brings, so the crystal may be unstable against one.", "Its volume ends 6% smaller than in the measured structure from which it began. The calculation leaves out thermal and zero-point expansion.", "The strongest bonds, judged by their lengths, form separate PtH₁₆C₈O₂Cl₂ groups, and the shortest contact between those is H–H at 2.42 Å. Between atoms other than H it is C–O at 3.40 Å.", "No moments survive from a start with parallel spins.", "The band gap is indirect, from the zone-boundary point k = (1, 0, 0) to Γ. The least direct gap lies at the zone-boundary point k = (1, 0, 0). Here k is in the reciprocal axes of the conventional cell."]}, "run_times": {"relaxation_and_ground_state": ["The learned potential PET-MAD, first guess at the structure, which DFT may not use (58 atoms): 37 s on 4 vCPUs (AMD EPYC).", "r²SCAN+rVV10 single point, 3 runs (58 atoms): from 5 s (15 k-points) to 12 s (24 k-points, spin-polarised) on 16 vCPUs (AMD EPYC), summing to 27 s.", "r²SCAN+rVV10 relaxation, 5 runs (58 atoms): from 15 s (72 k-points, 2 steps) to 46 s (18 k-points, 18 steps) on 16 vCPUs, summing to 2.1 min.", "r²SCAN+rVV10 single point with band energies, 2 runs (58 atoms, 24 k-points): 6 s (bands at 11 k-points) and 17 s (bands at 51 k-points) on 16 vCPUs (AMD EPYC).", "r²SCAN+rVV10+SOC single point with band energies, 2 runs (58 atoms, 15 k-points): 17 s (bands at 12 k-points) and 23 s (with a search for the band edges over many further k-points) on 16 vCPUs (AMD EPYC).", "Together these used 60 vCPU-minutes."]}}